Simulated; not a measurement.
{"title": "Diffusion of Li through Au, by vacancies", "series": ["Guests in Au, on the host's site", "Li in elemental metals, on the host's site"], "method": "Plane-wave PAW DFT in our DFT code, in a neutral periodic cell of the ideal crystal, of fixed size, at 0 K, with no zero-point energy or spin–orbit coupling. The learned potential PET-MAD-S 1.6 proposed starting structures, and gives none of the values. r²SCAN relaxed them with quicker settings: a 2×2×2 k-mesh, a smearing of 0.2 eV, coarser grids, larger cores for a host's late metals, and plane waves that fade out around 390 eV. r²SCAN's energies are single points at those structures, on a 6×6×6 mesh (interpolated from a coarser one) with that cutoff at 450 eV and a search for lower electronic and magnetic states, and are extrapolated from a smearing of 0.1 eV to none. PBEsol, RPBE and optB86b-vdW gave single points on the coarse mesh, with spin only where r²SCAN has moments and with those structures stretched to each one's own lattice, and take r²SCAN's correction for the mesh.", "search": "The potential found 4 forms and tried 25 paths between them. r²SCAN then made 5 relaxations, screened the saddles that could matter by single points, and made 5 climbing-image elastic bands, from bent starts. No saddle's vibrations were calculated. The search allows one vacancy, within 5.3 Å of the guest, and at most one host atom on a wrong site, so it leaves out clusters of vacancies. This is diffusion through the perfect lattice, while in a real film grain boundaries are often much faster.", "definitions": "The migration barrier is the highest saddle of the lowest path found on which the guest can travel without end, over the defect's lowest form. The pair has to travel as a whole, so the vacancy must also get round the guest, or leave it and come back. A binding energy is positive where the two attract. The activation energies are the highest saddle over the lone guest on its site, with and without the cost of making the vacancy, and hold at low temperature while few guests are paired. But where a vacancy costs less than the binding energy, most guests on these sites are paired in equilibrium, so the one with equilibrium vacancies counts from the pair, and equals the migration barrier. Clusters aren't allowed for. A guest that prefers another sort of site has to pay that difference too. A removed host atom joins the host. A relaxation volume is by how much the defect would swell a free crystal, and directions are on the conventional cell's three axes.", "known_errors": "Against measurements, the main method's activation energies were 7% off on average (0.23 eV, and at worst 32% too low, for Pt in Pt) for self-diffusion in 9 metals, and 6% off on average (0.22 eV, and at worst 17% too high, for Al in Zr) for 14 solutes in Ni, W, Ti and Zr. Differences between guests in one host were off by 0.28 eV, which is 74% of their mean size, and 10 of the 11 over 0.3 eV had the right sign. That misses our mark for the differences. The barrier wasn't checked apart from the other terms. In tests, a final mesh 1.6 times as dense moved 9 barriers by 0.01 eV on average (0.4% of their size, and 0.03 eV at most), and 21 vacancies' formation energies by 0.03 eV on average (1.4% of their size, and 0.13 eV at most). Cells of twice the size moved 14 barriers by 0.09 eV on average (3.0% of their size, and 0.39 eV at most), and 12 vacancies' formation energies by 0.07 eV on average (2.3% of their size, and 0.29 eV at most). VASP in our DFT code's place moved 7 barriers by 0.01 eV on average (0.3% of their size, and 0.02 eV at most), and 4 vacancies' formation energies by 0.01 eV on average (0.3% of their size, and 0.02 eV at most). The search can miss a lower path or form. Of 53 routes that a test searched again, twice as hard and with other potentials, 4 ended with a saddle or a resting form over 0.1 eV lower, and 2 with one that much higher, by up to 23% of the barrier. Binding energies are less sure in proportion. The denser mesh moved 7 of them by 0.03 eV on average (9% of their size, and 0.06 eV at most), and the larger cells moved 10 by 0.04 eV (10%, and 0.14 eV at most).", "host": {"name": "Au", "structure": "face-centred cubic", "space_group": "Fm-3m (225)", "r²SCAN lattice constants, Å": [4.125, 4.125, 4.125], "r²SCAN bulk modulus, GPa": 154, "supercell": "108 sites, at least 12.37 Å from their images"}, "values": {"migration barrier, eV": {"r²SCAN": 0.53, "PBEsol": 0.71, "RPBE": 0.49, "optB86b-vdW": 0.6}, "vacancy's formation energy, eV": {"r²SCAN": 0.43, "PBEsol": 0.66, "RPBE": 0.29, "optB86b-vdW": 0.61}, "activation energy with equilibrium vacancies, eV": {"r²SCAN": 0.98, "PBEsol": 1.39, "RPBE": 0.8, "optB86b-vdW": 1.23}, "binding energy of the lowest pair, eV": {"r²SCAN": -0.02, "PBEsol": -0.02, "RPBE": -0.03, "optB86b-vdW": -0.01}, "activation energy at a fixed concentration of vacancies, eV": {"r²SCAN": 0.55, "PBEsol": 0.73, "RPBE": 0.52, "optB86b-vdW": 0.61}, "r²SCAN binding energy of a pair 5.05 Å apart, partly with the quicker settings, eV": -0.03, "the path's highest hop that moves the guest": {"in which": "the guest moves 2.76 Å", "its top over the lowest pair, eV": {"r²SCAN": 0.36, "PBEsol": 0.41, "RPBE": 0.34, "optB86b-vdW": 0.39}}, "directions": "That barrier is for travel in all three dimensions.", "agreement": "r²SCAN, PBEsol, RPBE and optB86b-vdW put the migration barrier from 0.49 to 0.71 eV, a spread of 42% of r²SCAN's value."}, "rates": {"about": "Each is log₁₀ of a rate in s⁻¹, as ν exp(−E/kT) with that functional's energy. ν is 1.2 THz, the frequency in a sine-shaped well of the limiting hop's r²SCAN height, length and mass. That leaves out the entropy and the number of equivalent hops, which can add two or more decades, and an error of 0.1 eV is 0.75 decades at 400 °C.", "one pair's passages over the highest saddle": {"100 °C": {"r²SCAN": 4.9, "PBEsol": 2.5, "RPBE": 5.5, "optB86b-vdW": 3.9}, "400 °C": {"r²SCAN": 8.1, "PBEsol": 6.8, "RPBE": 8.4, "optB86b-vdW": 7.6}, "800 °C": {"r²SCAN": 9.6, "PBEsol": 8.8, "RPBE": 9.8, "optB86b-vdW": 9.3}}, "one guest atom's, with equilibrium vacancies": {"100 °C": {"r²SCAN": -1.2, "PBEsol": -6.6, "RPBE": 1.2, "optB86b-vdW": -4.5}, "400 °C": {"r²SCAN": 4.7, "PBEsol": 1.7, "RPBE": 6.1, "optB86b-vdW": 2.9}, "800 °C": {"r²SCAN": 7.5, "PBEsol": 5.6, "RPBE": 8.3, "optB86b-vdW": 6.3}}}, "the lowest form, in r²SCAN": {"form": "The guest is on a site of Au, 0.02 Å from its centre. Empty site: Au (4.1 Å from the guest).", "guest's nearest atoms' distances, Å": {"Au": [2.85, 2.85, 2.86, 2.86, 2.86, 2.86, 2.86, 2.86, 2.88, 2.88, 2.88, 2.88]}, "guest's Bader charge, e": 0.88, "guest's Bader volume, Å³": 3.4, "guest's moment, μB": 0.0, "relaxation volume, Å³": -10.8, "atoms around the guest (x y z from it, Å)": "Au -2.02 0.00 -2.02; Au 2.02 0.00 2.02; Au 2.02 0.00 -2.02; Au -2.02 0.00 2.02; Au 1.99 -2.06 0.00; Au 0.00 -2.06 1.99; Au -1.99 -2.06 0.00; Au 0.00 -2.06 -1.99; Au 0.00 2.04 -2.03; Au 0.00 2.04 2.03; Au 2.03 2.04 0.00; Au -2.03 2.04 0.00"}, "the highest saddle, in r²SCAN": {"on a hop in which": "an atom of Au moves 2.77 Å", "that atom's nearest atoms' distances, Å": {"Au": [2.67, 2.67, 2.68, 2.69, 3.04, 3.12, 3.14], "Li": [3.1]}, "guest's nearest atoms' distances, Å": {"Au": [2.79, 2.81, 2.81, 2.85, 2.87, 2.87, 2.94, 2.94, 2.94, 2.94, 3.02, 3.1]}, "guest's Bader charge, e": 0.89, "guest's Bader volume, Å³": 3.5, "guest's moment, μB": 0.0, "relaxation volume, Å³": -6.7, "atoms around the guest (x y z from it, Å)": "Au -1.98 1.96 0.00; Au 0.09 -1.94 -2.03; Au 0.09 -1.94 2.03; Au 2.11 -1.91 0.00; Au -1.85 0.12 -2.20; Au -1.85 0.12 2.20; Au 0.13 2.14 -2.01; Au 0.13 2.14 2.01; Au 2.13 0.08 2.02; Au 2.13 0.08 -2.02; Au 2.16 2.10 0.00; Au -2.96 -0.92 0.00"}, "path": {"about": "Energies here are r²SCAN's with the quicker settings, over form A, which is the lowest with the final ones. These hops can be repeated without end, and each round advances the guest by 1.46 Å along [1 0 -1] on average.", "forms": {"A": {"energy, eV": 0.0, "form": "The guest is on a site of Au, 0.02 Å from its centre. Empty site: Au (4.1 Å from the guest)."}, "B": {"energy, eV": 0.1, "form": "The guest is on a site of Au, 0.08 Å from its centre. Empty site: Au (2.8 Å from the guest)."}}, "hops": [{"from": "A", "to": "B", "in which": "an atom of Au moves 2.77 Å", "top, eV": 0.48}, {"from": "B", "to": "B", "in which": "the guest moves 2.76 Å", "top, eV": 0.35}, {"from": "B", "to": "A", "in which": "an atom of Au moves 2.77 Å", "top, eV": 0.48}]}, "run_times": ["r²SCAN relaxation of the perfect supercell, in our DFT code (108 atoms): 112 s on 16 vCPUs (AMD EPYC).", "r²SCAN single points at the full cutoff, on the fine mesh with a search for lower electronic states, and on the coarse mesh, in our DFT code, 8 runs (107 to 108 atoms): 38 to 40 s each on one H100.", "single points in PBEsol, RPBE, optB86b-vdW, in our DFT code, 4 runs (107 to 108 atoms): 10 to 27 s each on one H100.", "relaxations of a reference crystal or molecule in each functional, in our DFT code, 4 runs (1 to 2 atoms): 11 to 16 s each on 8 vCPUs (AMD EPYC, Intel Xeon).", "a search for forms and paths with the learned potential PET-MAD-S 1.6, which only proposes structures (107 atoms): 547 s on 8 vCPUs (AMD EPYC).", "a stretch of the search for the lowest path, which is many r²SCAN relaxations and elastic bands, in our DFT code (107 atoms): 85 s on one H100.", "a search for single sites' forms with the learned potential PET-MAD-S 1.6, which only proposes structures, 2 runs (107 to 108 atoms): 70 to 205 s each on 4 vCPUs (Intel Xeon).", "r²SCAN relaxations of one site, in our DFT code, 2 runs (107 to 108 atoms): 84 to 116 s each on 8 vCPUs (AMD EPYC, Intel Xeon 6975P-C)."]}